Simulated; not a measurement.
{"formula": "ZrO2", "space_group": "P2_1/c", "property": "a dopant's or impurity's charge states, levels and formation energy", "of": {"defect": "interstitial As"}, "series": ["Guests between the atoms in ZrO2 (P2_1/c)", "As between the atoms in different crystals"], "results": {"r²SCAN": {"method": {"name": "r²SCAN supercell at one k-point, searched from several starting structures in PBEsol, corrected for its size, and set against HSE06's band edges, with the energies of the states that are stable or nearly so from a larger supercell of 144 atoms", "program": "VASP 6.6.1 for the supercells and the alignment of the band edges, and our DFT code for the host's permittivities, gap in HSE06 and competing phases, with our own scripts for the search, the relaxations and the size correction", "known_error": "As it's run here, against 10 measured levels of interstitials (all in Si or Ge), this method was 0.08 eV off on average, or 7% of the gap (18% at worst), where guessing mid-gap is 27% off. Any that it didn't find in the gap (2) count as at its edge. That passed our mark. The tests of the method as it's run here weren't blind: the calculation, and our rules for which values count, were refined after results on those cases had been seen, though nothing was fitted to them. Formation energies were checked only for 8 interstitial 3d metals in Si, and were 0.43 eV (16%) from measured ones on average, and mostly too low.", "formation_energies": "They are VASP's, all lowered by 0.11 eV, which is our DFT code's difference from it on single points at a charge of +3, each with its own elements. That is because VASP's PAW files here are lighter."}, "values": {"host_band_gap_in_HSE06_eV": 5.21, "stable_charges": [5, 3, 1, -1, -3], "transition_levels": [{"charges": "+5/+3", "above_valence_band_eV": 1.31, "below_conduction_band_eV": 3.9}, {"charges": "+3/+1", "above_valence_band_eV": 2.91, "below_conduction_band_eV": 2.3}, {"charges": "+1/-1", "above_valence_band_eV": 4.0, "below_conduction_band_eV": 1.21}, {"charges": "-1/-3", "above_valence_band_eV": 4.17, "below_conduction_band_eV": 1.03}], "formation_energy_with_fermi_level_at_valence_band_top_eV": {"+5": -6.7, "+4": -4.54, "+3": -4.08, "+2": -0.48, "+1": 1.74, "-1": 9.73, "-2": 14.23, "-3": 18.08}, "formation_energy_with_fermi_level_in_mid_gap_eV": 3.73, "growth_for_these_energies": {"favours_the_defect": "most", "chemical_potentials_from_elements_at_0_K_eV": {"As": 0.0}, "in_equilibrium_with": ["elemental As"]}, "capture_of_a_carrier": {"charge_before": -3, "captures": "hole", "zero_phonon_line_eV": 3.85, "relaxation_energy_eV": 0.94, "mean_phonon_energy_meV": 51, "huang_rhys_factor": 18.2, "classical_barrier_to_nonradiative_capture_eV": 2.27, "emission_peak_if_radiative_eV": 2.92, "emission_width_at_300_K_eV": 0.59}}, "bader_charges": {"method": "Bader's partition of r²SCAN's density in our DFT code, on VASP's structures and spins, in units of e. They are usually much smaller than formal charges.", "by_the_cell's_charge": {"+5": {"guest": 2.76, "nearest_neighbours": [{"element": "O", "count": 5, "mean_charge": -1.28, "in_the_perfect_crystal": -1.33}]}, "+3": {"guest": 1.85, "nearest_neighbours": [{"element": "O", "count": 3, "mean_charge": -1.31, "in_the_perfect_crystal": -1.35}]}, "+1": {"guest": 0.72, "nearest_neighbours": [{"element": "Zr", "count": 2, "mean_charge": 2.56, "in_the_perfect_crystal": 2.69}, {"element": "O", "count": 4, "mean_charge": -1.29, "in_the_perfect_crystal": -1.32}]}, "−1": {"guest": -0.26, "nearest_neighbours": [{"element": "O", "count": 1, "mean_charge": -1.24, "in_the_perfect_crystal": -1.32}]}, "−3": {"guest": -1.12, "nearest_neighbours": [{"element": "Zr", "count": 6, "mean_charge": 2.53, "in_the_perfect_crystal": 2.69}, {"element": "O", "count": 7, "mean_charge": -1.34, "in_the_perfect_crystal": -1.34}]}}}, "second_code": {"method": "Our DFT code repeated the stable states in r²SCAN as single points on VASP's structures and spins, with its own PAW files and its own energies of the elements. It then searched each for a lower electronic state, with the spin free and the atoms held. The structures, the band edges, any change in a larger supercell and any hydrogen-like estimate are taken from the first calculation, so those aren't checked.", "levels_above_valence_band": {"(+5/+3)": {"VASP_eV": 1.31, "dft_eV": 1.34, "difference_as_percent_of_the_gap": 0.6}, "(+3/+1)": {"VASP_eV": 2.91, "dft_eV": 2.96, "difference_as_percent_of_the_gap": 0.9}, "(+1/−1)": {"VASP_eV": 4.0, "dft_eV": 3.99, "difference_as_percent_of_the_gap": -0.1}, "(−1/−3)": {"VASP_eV": 4.17, "dft_eV": 4.17, "difference_as_percent_of_the_gap": -0.1}}, "formation_energy_from_the_elements_in_mid_gap": {"VASP_eV": 3.84, "dft_eV": 3.73, "difference_as_percent": -2.9}, "search_by_charge": {"+5": "It found no state more than 0.05 eV lower.", "+3": "It found no state more than 0.05 eV lower.", "+1": "It found no state more than 0.05 eV lower.", "−1": "It found no state more than 0.05 eV lower.", "−3": "It found no state more than 0.05 eV lower."}}, "g0w0": {"method": "Our DFT code ran G₀W₀ from r²SCAN, without spin–orbit coupling, on the host's own cell, with a k-mesh of 3×3×3, and on the defect's closed shells, with the supercell's 72 sites and one k-point. A closed shell's quasiparticle gives the level with the atoms held, and our own code corrects that for the cell's size, taking its charge as a point. VASP's energy of the relaxation that follows is added where an electron leaves, and subtracted where one arrives. A level that takes several electrons at once is the mean of its steps. These levels weren't converged in the cell's size or checked against measurements, and a d or f level can depend strongly on the functional from which G₀W₀ starts.", "host's_gap_eV": 5.5, "levels": {"(+5/+3)": {"r²SCAN's_level_as_percent_of_HSE06's_gap": 25, "G₀W₀'s_level_above_its_valence_band_eV": 1.21, "as_percent_of_its_gap": 22, "steps": [{"from_charge": 5, "to_charge": 4, "G₀W₀'s_level_with_the_atoms_held_eV": 3.92, "r²SCAN's_relaxation_energy_eV": 1.55, "change_in_a_larger_supercell_eV": -0.03}, {"from_charge": 3, "to_charge": 4, "G₀W₀'s_level_with_the_atoms_held_eV": -0.37, "r²SCAN's_relaxation_energy_eV": 0.53, "change_in_a_larger_supercell_eV": -0.07}]}, "(−1/−3)": {"r²SCAN's_level_as_percent_of_HSE06's_gap": 80, "G₀W₀'s_level_above_its_valence_band_eV": 4.33, "as_percent_of_its_gap": 79, "steps": [{"from_charge": -1, "to_charge": -2, "G₀W₀'s_level_with_the_atoms_held_eV": 5.58, "r²SCAN's_relaxation_energy_eV": 0.9, "change_in_a_larger_supercell_eV": 0.07}, {"from_charge": -3, "to_charge": -2, "G₀W₀'s_level_with_the_atoms_held_eV": 2.89, "r²SCAN's_relaxation_energy_eV": 0.94, "change_in_a_larger_supercell_eV": 0.09}]}}}}, "HSE06": {"method": {"name": "HSE06 supercell at one k-point, with the atoms relaxed from where r²SCAN left them after a search in PBEsol, and corrected for its size, with r²SCAN's changes of energy in a larger supercell of 144 atoms", "program": "Our DFT code, after the semilocal runs in VASP 6.6.1, with our own scripts for the search, the relaxations and the size correction", "known_error": "As it's run here, against 9 measured levels of interstitials (all in Si or Ge), this method was 0.13 eV off on average, or 12% of the gap (28% at worst), where guessing mid-gap is 26% off. Any that it didn't find in the gap (2) count as at its edge. That missed our pass mark, since it lacked over a fifth of the levels. It gave no value for 1 more. The tests of the method as it's run here weren't blind: the calculation, and our rules for which values count, were refined after results on those cases had been seen, though nothing was fitted to them."}, "values": {"host_band_gap_eV": 5.29, "stable_charges": [5, 3, 1, -1, -3], "transition_levels": [{"charges": "+5/+3", "above_valence_band_eV": 1.36, "below_conduction_band_eV": 3.92}, {"charges": "+3/+1", "above_valence_band_eV": 3.11, "below_conduction_band_eV": 2.18}, {"charges": "+1/-1", "above_valence_band_eV": 4.11, "below_conduction_band_eV": 1.18}, {"charges": "-1/-3", "above_valence_band_eV": 4.3, "below_conduction_band_eV": 0.99}]}}, "DD-RSH-CAM": {"method": {"name": "DD-RSH-CAM supercell at one k-point, with the atoms relaxed from where r²SCAN left them after a search in PBEsol, and corrected for its size, with r²SCAN's changes of energy in a larger supercell of 144 atoms", "program": "Our DFT code, after the semilocal runs in VASP 6.6.1, with our own scripts for the search, the relaxations and the size correction", "known_error": "As it's run here, against 9 measured levels of interstitials (all in Si or Ge), this method was 0.23 eV off on average, or 20% of the gap (54% at worst), and mostly too high, where guessing mid-gap is 26% off. Any that it didn't find in the gap (2) count as at its edge. That missed our pass mark, since it lacked over a fifth of the levels. It gave no value for 1 more. The tests of the method as it's run here weren't blind: the calculation, and our rules for which values count, were refined after results on those cases had been seen, though nothing was fitted to them."}, "values": {"host_band_gap_eV": 6.33, "stable_charges": [5, 3, 1, -1, -3], "transition_levels": [{"charges": "+5/+3", "above_valence_band_eV": 2.07, "below_conduction_band_eV": 4.26}, {"charges": "+3/+1", "above_valence_band_eV": 3.95, "below_conduction_band_eV": 2.38}, {"charges": "+1/-1", "above_valence_band_eV": 4.81, "below_conduction_band_eV": 1.52}, {"charges": "-1/-3", "above_valence_band_eV": 4.99, "below_conduction_band_eV": 1.34}]}}}, "agreement": "The functionals r²SCAN, HSE06 and DD-RSH-CAM agree that this defect can turn positive (a donor level) or negative (an acceptor level), and that it is stable at a charge of +5, +3, +1, −1 and −3. A level counts here however deep it is, and needn't dope the crystal. Of the levels that can be compared, (+5/+3) differs most: r²SCAN, HSE06 and DD-RSH-CAM put it 25%, 26% and 33% of the way up their gaps, and differ by 8% of the gap. These results aren't independent: the hybrids start from r²SCAN's structures and spins, or from each other's, and try no other charge, and r²SCAN takes HSE06's band edges.", "formation_energy_from_the_elements_in_mid_gap": {"about": "The guest comes from its element at 0 K, and any atom that it replaces returns to its own, so no compound limits their chemical potentials. The Fermi level is in the middle of HSE06's gap, and each method has its own lowest charge there. The elements have r²SCAN's structures and magnetic orders in each method, but for weak moments and moves worth under 0.05 eV, and any change that r²SCAN found in a larger supercell is added in each. Unless it's noted otherwise, the r²SCAN and rev-vdW-DF2 values are VASP's, shifted by our DFT code's difference from it on single points in r²SCAN. The HSE06 value comes from the same code and supercells as its levels, with no dispersion forces. The rev-vdW-DF2 value comes from single points in VASP on r²SCAN's structures and spins, at each charge within 0.5 eV of the lowest in r²SCAN. HSE06's and rev-vdW-DF2's formation energies haven't been checked against measurements.", "r²SCAN": {"program": "VASP, shifted towards our DFT code", "charge": 3, "energy_eV": 3.73}, "HSE06": {"program": "our DFT code", "charge": 3, "energy_eV": 3.44, "by_charge_with_fermi_level_at_valence_band_top_eV": {"+5": -7.22, "+3": -4.49, "+1": 1.73, "−1": 9.95, "−3": 18.54}}, "rev-vdW-DF2": {"program": "VASP, shifted towards our DFT code", "charge": 3, "energy_eV": 3.85}, "agreement": {"on_the_sign": "they agree", "spread_eV": 0.41, "spread_as_percent_of_the_mean_size": 11}}, "explaining_quantities": {"about": "These are for the first supercell, and the charges that came out stable, except those whose energy is only an estimate. Each functional relaxes from the last one's structure, and stops once it's predicted to gain under 8 meV more (16 in r²SCAN, after its first step), so distances may be a few hundredths of an Å off its own minimum, or still the last one's. One k-point can split bonds that should be equal, by as much as 6% for a soft centre in a narrow gap, and so a splitting of that size doesn't show a real distortion. A guest's move off its site may be false too. Orbitals are Kohn–Sham ones at the supercell's one k-point, which misses the band edges, and count from that functional's own valence-band top with no correction for the cell's charge, so they aren't transition levels. The nearest atoms needn't all be bonded.", "host_band_edges_on_r²SCAN's_structure_with_the_mean_potentials_aligned": {"r²SCAN": {"valence_band_top_eV": 0.0, "conduction_band_bottom_eV": 4.15}, "HSE06": {"valence_band_top_eV": -0.7, "conduction_band_bottom_eV": 4.51}}, "host_static_permittivity_in_r²SCAN_principal_values": [16.5, 21.0, 22.8], "r²SCAN": {"moments_and_shares": "within VASP's atomic spheres", "by_charge": {"+5": {"nearest_atoms_Å": {"O": [1.76, 1.77, 1.77, 1.8, 1.81]}, "largest_move_of_a_host_atom_Å": 0.54, "the_cell's_moment_μB": 0, "highest_filled_orbital": {"eV": -0.18, "percent_on_the_guest": 0}, "lowest_empty_orbital": {"eV": 3.35, "percent_on_the_guest": 27}}, "+3": {"nearest_atoms_Å": {"O": [1.75, 1.79, 1.8, 2.45]}, "largest_move_of_a_host_atom_Å": 1.69, "the_cell's_moment_μB": 0, "highest_filled_orbital": {"eV": 0.21, "percent_on_the_guest": 20}, "lowest_empty_orbital": {"eV": 4.1, "percent_on_the_guest": 0}}, "+1": {"no_atom_moved_in_this_functional": true, "nearest_atoms_Å": {"O": [2.07, 2.08, 2.08, 2.1], "Zr": [2.5, 2.51]}, "largest_move_of_a_host_atom_Å": 0.26, "the_cell's_moment_μB": 0, "highest_filled_orbital": {"eV": 1.4, "percent_on_the_guest": 36}, "lowest_empty_orbital": {"eV": 4.29, "percent_on_the_guest": 0}}, "-1": {"nearest_atoms_Å": {"O": [1.92, 2.39], "Zr": [2.51, 2.58]}, "largest_move_of_a_host_atom_Å": 0.62, "the_cell's_moment_μB": 0, "highest_filled_orbital": {"eV": 1.84, "percent_on_the_guest": 34}, "lowest_empty_orbital": {"eV": 4.11, "percent_on_the_guest": 10}}, "-3": {"nearest_atoms_Å": {"Zr": [2.49, 2.63, 2.63, 2.67, 2.81], "O": [2.55, 2.62, 2.64, 2.64, 2.83, 2.91, 2.92]}, "largest_move_of_a_host_atom_Å": 1.11, "the_cell's_moment_μB": 0, "highest_filled_orbital": {"eV": 2.14, "percent_on_the_guest": 31}, "lowest_empty_orbital": {"eV": 4.29, "percent_on_the_guest": 0}}}}, "HSE06": {"moments_and_shares": "Hirshfeld's and Voronoi's, in our DFT code", "by_charge": {"+5": {"nearest_atoms_Å": {"O": [1.75, 1.75, 1.76, 1.76, 1.79]}, "largest_move_of_a_host_atom_Å": 0.58, "the_cell's_moment_μB": 0, "highest_filled_orbital": {"eV": -0.18, "percent_on_the_guest": 0}, "lowest_empty_orbital": {"eV": 4.76, "percent_on_the_guest": 20}}, "+3": {"nearest_atoms_Å": {"O": [1.73, 1.77, 1.78, 2.47]}, "largest_move_of_a_host_atom_Å": 1.68, "the_cell's_moment_μB": 0, "highest_filled_orbital": {"eV": 0.38, "percent_on_the_guest": 23}, "lowest_empty_orbital": {"eV": 5.23, "percent_on_the_guest": 0}}, "+1": {"nearest_atoms_Å": {"O": [2.06, 2.06, 2.07, 2.08], "Zr": [2.5, 2.5]}, "largest_move_of_a_host_atom_Å": 0.26, "the_cell's_moment_μB": 0, "highest_filled_orbital": {"eV": 1.74, "percent_on_the_guest": 40}, "lowest_empty_orbital": {"eV": 5.43, "percent_on_the_guest": 0}}, "-1": {"nearest_atoms_Å": {"O": [1.89, 2.41, 2.58], "Zr": [2.52]}, "largest_move_of_a_host_atom_Å": 0.59, "the_cell's_moment_μB": 0, "highest_filled_orbital": {"eV": 2.2, "percent_on_the_guest": 39}, "lowest_empty_orbital": {"eV": 5.23, "percent_on_the_guest": 12}}, "-3": {"nearest_atoms_Å": {"Zr": [2.51, 2.63, 2.63, 2.68, 2.81], "O": [2.54, 2.62, 2.63, 2.64, 2.81, 2.91, 2.92]}, "largest_move_of_a_host_atom_Å": 1.09, "the_cell's_moment_μB": 0, "highest_filled_orbital": {"eV": 2.56, "percent_on_the_guest": 37}, "lowest_empty_orbital": {"eV": 5.42, "percent_on_the_guest": 1}}}}, "DD-RSH-CAM": {"moments_and_shares": "Hirshfeld's and Voronoi's, in our DFT code", "by_charge": {"+5": {"nearest_atoms_Å": {"O": [1.73, 1.74, 1.75, 1.76, 1.77]}, "largest_move_of_a_host_atom_Å": 0.61, "the_cell's_moment_μB": 0, "highest_filled_orbital": {"eV": -0.18, "percent_on_the_guest": 0}, "lowest_empty_orbital": {"eV": 5.87, "percent_on_the_guest": 18}}, "+3": {"nearest_atoms_Å": {"O": [1.72, 1.75, 1.76, 2.48]}, "largest_move_of_a_host_atom_Å": 1.68, "the_cell's_moment_μB": 0, "highest_filled_orbital": {"eV": 0.6, "percent_on_the_guest": 26}, "lowest_empty_orbital": {"eV": 6.24, "percent_on_the_guest": 0}}, "+1": {"nearest_atoms_Å": {"O": [2.03, 2.05, 2.06, 2.06], "Zr": [2.5, 2.5]}, "largest_move_of_a_host_atom_Å": 0.26, "the_cell's_moment_μB": 0, "highest_filled_orbital": {"eV": 2.04, "percent_on_the_guest": 42}, "lowest_empty_orbital": {"eV": 6.46, "percent_on_the_guest": 1}}, "-1": {"nearest_atoms_Å": {"O": [1.88, 2.45, 2.57], "Zr": [2.52]}, "largest_move_of_a_host_atom_Å": 0.56, "the_cell's_moment_μB": 0, "highest_filled_orbital": {"eV": 2.54, "percent_on_the_guest": 40}, "lowest_empty_orbital": {"eV": 6.24, "percent_on_the_guest": 12}}, "-3": {"nearest_atoms_Å": {"Zr": [2.52, 2.63, 2.65, 2.67, 2.82, 2.93], "O": [2.52, 2.63, 2.63, 2.66, 2.8, 2.91]}, "largest_move_of_a_host_atom_Å": 1.05, "the_cell's_moment_μB": 0, "highest_filled_orbital": {"eV": 2.86, "percent_on_the_guest": 38}, "lowest_empty_orbital": {"eV": 6.45, "percent_on_the_guest": 1}}}}}, "structure": {"host": {"relaxed_in": "r²SCAN", "relaxed_by": "our DFT code", "cell": {"a": 5.153, "b": 5.225, "c": 5.33, "beta": 99.41}, "sites": [["Zr", "4e", 0.2239, 0.0421, 0.2903], ["O", "4e", 0.0504, 0.7427, 0.5221], ["O", "4e", 0.4311, 0.167, 0.6554]], "starting_structure": "a measured one from the Crystallography Open Database"}, "defect_in_r²SCAN": {"supercell_vectors_Å": [[6.014, -5.225, -5.27], [6.014, 5.225, -5.27], [3.43, 0.0, 10.51]], "the_16_nearest_atoms_from_the_guest_by_charge_Å": {"+5": [["O", 0.17, -0.89, -1.51], ["O", 0.79, 1.39, -0.76], ["O", 0.39, 0.59, 1.63], ["O", -1.64, 0.74, 0.06], ["O", -0.22, -1.62, 0.79], ["Zr", -1.81, -0.53, 1.9], ["Zr", 2.31, 0.0, -1.64], ["O", 2.59, -1.4, -0.08], ["O", -2.64, -1.55, 0.03], ["Zr", 1.65, 2.35, 1.2], ["Zr", -1.04, 2.72, -1.13], ["Zr", -1.12, -2.73, -1.05], ["O", -1.6, 1.17, -2.49], ["O", 3.13, 1.11, 0.13], ["O", -0.16, 3.23, 0.82], ["Zr", -3.23, -0.05, -1.52]], "+3": [["O", -0.94, 0.52, -1.38], ["O", 1.33, 1.15, -0.36], ["O", 0.81, -1.5, -0.56], ["O", -2.17, -1.02, 0.52], ["Zr", -1.22, -0.27, 2.17], ["O", -1.5, 1.61, 1.47], ["O", 0.37, -1.57, 2.27], ["O", 0.74, 1.04, 2.55], ["Zr", 2.5, -0.44, -1.56], ["Zr", 0.14, 2.3, -1.98], ["Zr", -2.88, -0.45, -1.46], ["O", 3.1, -1.06, 0.44], ["O", -1.66, -2.0, -2.08], ["Zr", 1.91, 2.62, 1.26], ["Zr", 1.99, -2.59, 1.22], ["O", 1.75, 1.07, -2.9]], "+1": [["O", -0.02, -0.96, 1.83], ["O", 0.02, 0.95, -1.85], ["O", -0.5, 1.82, 0.89], ["O", 0.5, -1.83, -0.9], ["Zr", -1.91, 0.15, 1.61], ["Zr", 1.9, -0.17, -1.63], ["O", 2.48, 1.34, -0.16], ["O", -2.49, -1.36, 0.15], ["Zr", -1.32, 2.47, -1.11], ["Zr", 1.32, -2.48, 1.09], ["O", -2.87, 1.27, -0.08], ["O", 2.87, -1.28, 0.06], ["Zr", 1.3, 2.86, 1.1], ["Zr", -1.29, -2.87, -1.11], ["O", 1.88, 1.32, 2.47], ["O", -1.88, -1.33, -2.48]], "-1": [["O", -0.83, 1.36, 1.07], ["O", 1.68, -1.34, -1.06], ["Zr", -2.42, -0.25, 0.62], ["Zr", 0.69, 2.49, 0.06], ["O", -1.39, -2.2, 0.01], ["O", 1.39, -1.58, 1.68], ["Zr", 1.01, 0.23, -2.49], ["Zr", 0.18, 0.2, 2.77], ["O", 0.0, 1.99, -2.0], ["O", 2.37, 1.31, -0.91], ["Zr", 2.79, -0.24, 0.61], ["O", 1.79, 1.32, 1.83], ["O", -0.71, -0.92, -2.76], ["Zr", 0.56, -2.95, 0.22], ["O", -1.55, -0.85, 2.48], ["O", -2.95, 1.25, -0.83]], "-3": [["Zr", -2.37, -0.02, 0.76], ["O", -1.56, 2.01, 0.17], ["O", 2.06, 1.18, -1.13], ["Zr", 0.58, -2.55, 0.24], ["Zr", 1.1, -0.35, -2.37], ["O", 1.45, 1.29, 1.78], ["O", -0.96, -1.88, 1.58], ["Zr", 0.58, 2.6, 0.25], ["Zr", 0.18, -0.44, 2.77], ["O", 0.02, -2.13, -1.86], ["O", -0.65, 0.77, -2.73], ["O", 2.38, -1.51, -0.78], ["Zr", 2.87, 0.06, 0.61], ["O", 1.84, -1.53, 1.91], ["O", -1.56, 0.65, 2.61], ["O", -2.93, -1.5, -0.7]]}}}, "notes": {"on all the methods": ["Charges from +5 to −3 were calculated, in a supercell of 72 atoms whose images lie 9.6 Å apart. There, at one mean-value k-point, away from Γ, VASP relaxed 171 defect structures with PBEsol, and then, with r²SCAN, the best at each charge that the defect held. A relaxation stops, often at its first step in the second functional, once it is predicted to gain under 4 meV more in the first or 8 meV in the second (16 after its first step), and that gain is counted. One that runs out of steps may have up to 50 meV left. The size correction (after Kumagai and Oba) uses a static permittivity of 17 to 23 by axis. Of the structures in PBEsol, 96 began from random places, at charges of +5, +4, +3, +2, +1, −1, −2 and −3, and two of these came to no usable end. Where PBEsol left other forms near the best there, the lowest few were relaxed in r²SCAN too. Last, 17 in PBEsol began from the best structure of a nearby charge. That stage, with its finds carried to nearby charges, lowered the first supercell's own state by 0.72 eV at +3. Since the first supercell's size can decide between close structures, two more of them, at charges of −1 and −3, were relaxed in r²SCAN in a larger one too. For the charge −1 such a structure lies 0.26 eV (5% of HSE06's gap) below the earlier choice there, and 0.21 eV above it in the first supercell. It takes that one's place in both cells. A structure that was replaced didn't go on to the hybrids, in which it could be the lower.", "Only its likeliest places and some random ones were calculated, so a lower one may have been missed.", "A guest that takes a host atom's site, and leaves that atom between the others, can count as this defect too, but the search often misses such forms. The values aren't compared with those of the two as separate defects, which may cost less.", "Only the nearest neighbours are listed, so longer bonds may be left out.", "Every value leaves out spin–orbit coupling, which in r²SCAN hardly changes the host's gap.", "The host was relaxed with its symmetry kept. On a coarser k-mesh that both codes took, VASP's gap with the supercell's PAW files differs from our DFT code's in HSE06 by +0.003 eV (+0.1%), and in DD-RSH-CAM by +0.014 eV (+0.2%).", "DD-RSH-CAM's share of exact exchange comes from the electronic permittivity in r²SCAN, and wasn't made self-consistent. Fitted to the screening in the random-phase approximation on r²SCAN's bands, its inverse range is 1.47 Å⁻¹.", "The search can still miss a lower structure. In 91 settled defects of a random sample, twelve further random starting structures at each charge that they held lowered the least energy at some Fermi level by over 0.1 eV in 11, in r²SCAN's first supercell. The median of those falls was 0.4 eV (17% of the gap), and the largest 1.9 eV. Counting unstable charges too, 27 of 424 states fell by over 0.1 eV. This record's values include no such further random structures.", "To scale any error here, 0.1 eV is 1.9% of this crystal's gap in HSE06. The tests and other runs of ours that the methods' notes cite mostly used earlier builds of the programs."], "on r²SCAN": ["Aligned by the mean electrostatic potential, HSE06's valence-band top lies 0.70 eV below r²SCAN's, and its conduction-band bottom 0.36 eV above r²SCAN's, whose gap is 4.15 eV with the supercell's settings. Unless it is said below, a deep level stays put while those edges move, so its depth changes by that edge's shift.", "With r²SCAN, VASP also relaxed the states that are stable or nearly so in a larger supercell, of 144 atoms whose images lie 12.5 Å apart, and corrected them likewise. That changed their energies by 0.00 eV at +5, −0.04 eV at +4, −0.10 eV at +3, 0.00 eV at +2, +0.02 eV at +1, +0.15 eV at 0, −0.01 eV at −1, +0.05 eV at −2 and +0.14 eV at −3. The results include those changes, while the structures and the relaxation that follows a capture are the first cell's. Any other charge takes the change of the nearest one that was repeated, or of that one's earlier structure where the larger cell chose another. Counting from the valence-band top, and with the structures that the larger cell chose, the first cell alone gave (+5/+3) at 1.36 eV; (+3/+1) at 2.85 eV; (+1/−1) at 4.01 eV; (−1/−3) at 4.10 eV. A still larger cell might move the formation energy by up to as much again, either way.", "The level (+5/+3) takes more than one electron at once (negative U), and there the charge +4 lies 0.85 eV higher. The level (+3/+1) takes more than one electron at once (negative U), and there the charge +2 lies 0.69 eV higher. The level (+1/−1) takes more than one electron at once (negative U), and there the charge 0 lies 0.36 eV higher with its electron self-trapped (and its self-interaction taken out). The level (−1/−3) takes more than one electron at once (negative U), and there the charge −2 lies 0.32 eV higher.", "At a charge of −3, it has 6 Zr at 2.49 to 2.93 Å and 7 O at 2.55 to 2.92 Å, and one O atom has moved 1.1 Å away from it. At a charge of −1, it has 1 O at 1.92 Å. At a charge of +1, it has 4 O at 2.07 to 2.10 Å and 2 Zr at 2.51 Å. At a charge of +3, it has 3 O at 1.75 to 1.80 Å, and one Zr atom has moved 1.7 Å away from it. At a charge of +5, it has 5 O at 1.76 to 1.81 Å.", "At a charge of −3 the defect can capture a hole from the valence-band top, which frees 3.85 eV. The atoms then move, by 2.6 amu^½ Å in mass-weighted distance, and give 0.94 eV to phonons, so the emission peaks at 2.92 eV. Of that relaxation, 0.27 eV is the correction for the cell's size, mostly for the ions' polarisation beyond it. The motion and its forces are only those within the cell. By the forces that set off that motion, the phonons' mean energy is 51 meV, and so the Huang–Rhys factor is 18. That makes the band 0.52 eV wide at half its height in the cold, and 0.59 eV at 300 K. The two states' parabolas cross 2.3 eV up, which is the classical barrier to capture without light. Any error in HSE06's gap passes into these energies. This capture is at the level (−2/−3), 3.85 eV above the valence-band top and 1.36 eV below the conduction-band bottom. That isn't among the levels above, since the state at a charge of −2 misses being stable by 0.32 eV where it comes nearest. In that state, with one unpaired electron and 62% of the atoms' spin on one As, one Zr and one O, it has 5 O at 2.38 to 2.77 Å and 5 Zr at 2.45 to 2.87 Å, and one O atom has moved 1.0 Å away from it. Stiff modes rule the phonons' mean energy, so the Huang–Rhys factor is a lower bound. The hole is taken from its band's edge, though by this method it first traps itself in this crystal, by 0.38 eV, which would lower the zero-phonon line by as much. In our tests of an earlier version of this method in GaN, emission peaks were 0.15 to 0.9 eV too low, or 4 to 26% of its gap.", "At a charge of +5 the correction for the cell's size is 3.4 eV. It takes the charge as a point, and hasn't been tested here at so high a charge, so what rests on that state is less sure than usual.", "With the Fermi level at the valence-band top, the formation energy is 6.10 eV at a charge of 0. By these runs that charge is never stable.", "With the Fermi level less than 1.36 eV above the valence-band top its energy is below zero, so it would form until it had pushed the Fermi level back.", "The size correction reaches 3.4 eV in the first supercell, so the energy at a charge of +5 and +4 is less sure. HSE06 often makes so wide a gap too narrow, by a few tenths of an eV or, in the widest, by over 2 eV, so levels may lie further from one edge or both than is given, and one just inside the true gap may be missed. The edges' error also passes into the formation energies of charged states, and of those with a shallow or localised carrier.", "The chemical potentials rest on energies at 0 K in r²SCAN, by our DFT code, of the elements, the host and any competing phases, each relaxed within its symmetry and searched for lower magnetic states in small cells. Those phases were picked from lists of known and predicted crystals by earlier calculations and learned potentials' estimates, so one may have been missed. Unmeasured cells that seem to be only the host with a little of the guest weren't counted."], "on HSE06": ["Our DFT code then relaxed the perfect cell and ten of the defect's structures in HSE06, on the same lattice. The perfect cell's atoms moved by up to 0.01 Å, which gained 0.04 eV, and the defect's structures were given the same moves beforehand. The valence-band top and the gap of 5.29 eV are HSE06's by our DFT code for the crystal's own cell, whose atoms were relaxed likewise, but on a k-mesh and with its symmetry kept. That widened the gap by 0.08 eV.", "At each structure's end our DFT code searched for a lower electronic state, with the net spin free. The atoms were held in that search, so it can miss a state that is lower only once they have moved. For the states that count it found none more than 0.03 eV lower.", "With r²SCAN, VASP also relaxed the states that are stable or nearly so in a larger supercell, of 144 atoms whose images lie 12.5 Å apart, and corrected them likewise. That changed their energies by 0.00 eV at +5, −0.04 eV at +4, −0.10 eV at +3, 0.00 eV at +2, +0.02 eV at +1, +0.15 eV at 0, −0.01 eV at −1, +0.05 eV at −2 and +0.14 eV at −3. HSE06 wasn't run in that cell, and its energies at those charges are given the same changes. Any other charge takes the change of the nearest one that was repeated, or of that one's earlier structure where the larger cell chose another.", "As the Fermi level rises through the gap, the defect's charge goes from +5 to +3, then +1, then −1, then −3. (+5/+3) lies 1.36 eV above the valence-band top and 3.92 eV below the conduction-band bottom. It takes more than one electron at once (negative U), and there the charge +4 lies 1.03 eV higher. (+3/+1) lies 3.11 eV above the valence-band top and 2.18 eV below the conduction-band bottom. It takes more than one electron at once (negative U), and there the charge +2 lies 0.86 eV higher. (+1/−1) lies 4.11 eV above the valence-band top and 1.18 eV below the conduction-band bottom. It takes more than one electron at once (negative U), and there the charge 0 lies 0.74 eV higher. (−1/−3) lies 4.30 eV above the valence-band top and 0.99 eV below the conduction-band bottom. It takes more than one electron at once (negative U), and there the charge −2 lies 0.39 eV higher.", "Counting from the valence-band top, the study from r²SCAN's energies, in HSE06's gap of 5.21 eV on r²SCAN's structure, has (+5/+3) at 1.31 eV; (+3/+1) at 2.91 eV; (+1/−1) at 4.00 eV; (−1/−3) at 4.17 eV.", "At a charge of −3, it has 6 Zr at 2.51 to 2.93 Å and 7 O at 2.54 to 2.92 Å, and one O atom has moved 1.1 Å away from it. At a charge of −1, it has 1 O at 1.89 Å. At a charge of +1, it has 4 O at 2.07 Å and 2 Zr at 2.50 Å. At a charge of +3, it has 3 O at 1.73 to 1.78 Å, and one Zr atom has moved 1.7 Å away from it. At a charge of +5, it has 5 O at 1.75 to 1.79 Å.", "The defect's own relaxation in HSE06 gained 0.06 eV at +5, 0.06 eV at +4, 0.04 eV at +3, 0.06 eV at +2, 0.02 eV at +1, 0.01 eV at 0, 0.03 eV at −1, 0.02 eV at −2 and 0.02 eV at −3.", "The following capture's numbers are only for information, and aren't settled, since one of its two states isn't counted as stable. At a charge of −3 the defect can capture a hole from the valence-band top, which frees 3.90 eV. The atoms then move, by 2.7 amu^½ Å in mass-weighted distance, and give 0.97 eV to phonons, so the emission peaks at 2.93 eV. Of that relaxation, 0.28 eV is the correction for the cell's size, mostly for the ions' polarisation beyond it. The motion and its forces are only those within the cell. By the forces that set off that motion, the phonons' mean energy is 51 meV, and so the Huang–Rhys factor is 19. That makes the band 0.52 eV wide at half its height in the cold, and 0.60 eV at 300 K. The two states' parabolas cross 2.2 eV up, which is the classical barrier to capture without light. Any error in HSE06's gap passes into these energies. This capture is at the level (−2/−3), 3.90 eV above the valence-band top and 1.39 eV below the conduction-band bottom. That isn't among the levels above, since the state at a charge of −2 misses being stable by 0.39 eV where it comes nearest. In that state, with one unpaired electron and 36% of the atoms' spin on one As, it has 5 O at 2.36 to 2.75 Å and 5 Zr at 2.46 to 2.88 Å, and one O atom has moved 1.0 Å away from it.", "At a charge of +5 the correction for the cell's size is 2.1 eV. It takes the charge as a point, and hasn't been tested here at so high a charge, so what rests on that state is less sure than usual.", "HSE06 often makes so wide a gap too narrow, by a few tenths of an eV or, in the widest, by over 2 eV, so levels may lie further from one edge or both than is given, and one just inside the true gap may be missed."], "on DD-RSH-CAM": ["Our DFT code then relaxed the perfect cell and ten of the defect's structures in DD-RSH-CAM, on the same lattice. The perfect cell's atoms moved by up to 0.06 Å, which gained 0.17 eV, and the defect's structures were given the same moves beforehand. The valence-band top and the gap of 6.33 eV are DD-RSH-CAM's by our DFT code for the crystal's own cell, whose atoms were relaxed likewise, but on a k-mesh and with its symmetry kept. That widened the gap by 0.17 eV. DD-RSH-CAM's share of exact exchange falls from 100% at short range to 21% at long range, which is the inverse of the crystal's electronic permittivity, and is half way between at 0.3 Å. Where a band edge is made of d levels whose shell isn't full, DD-RSH-CAM's gap can be far too wide: by 1 to 3 eV in the monoxides from MnO to NiO (Liu et al., 2020, J. Phys.: Condens. Matter 32, 015502). In our tests it is 0.7 eV too wide in TiO₂, whose shell is empty, and in LiCoO₂, whose cobalt has no moment, it is 6.5 eV where HSE06 gives 4.2.", "At each structure's end our DFT code searched for a lower electronic state, with the net spin free. The atoms were held in that search, so it can miss a state that is lower only once they have moved. For the states that count it found none more than 0.03 eV lower.", "With r²SCAN, VASP also relaxed the states that are stable or nearly so in a larger supercell, of 144 atoms whose images lie 12.5 Å apart, and corrected them likewise. That changed their energies by 0.00 eV at +5, −0.04 eV at +4, −0.10 eV at +3, 0.00 eV at +2, +0.02 eV at +1, +0.15 eV at 0, −0.01 eV at −1, +0.05 eV at −2 and +0.14 eV at −3. DD-RSH-CAM wasn't run in that cell, and its energies at those charges are given the same changes. Any other charge takes the change of the nearest one that was repeated, or of that one's earlier structure where the larger cell chose another.", "As the Fermi level rises through the gap, the defect's charge goes from +5 to +3, then +1, then −1, then −3. (+5/+3) lies 2.07 eV above the valence-band top and 4.26 eV below the conduction-band bottom. It takes more than one electron at once (negative U), and there the charge +4 lies 1.14 eV higher. (+3/+1) lies 3.95 eV above the valence-band top and 2.38 eV below the conduction-band bottom. It takes more than one electron at once (negative U), and there the charge +2 lies 0.96 eV higher. (+1/−1) lies 4.81 eV above the valence-band top and 1.52 eV below the conduction-band bottom. It takes more than one electron at once (negative U), and there the charge 0 lies 0.70 eV higher. (−1/−3) lies 4.99 eV above the valence-band top and 1.34 eV below the conduction-band bottom. It takes more than one electron at once (negative U), and there the charge −2 lies 0.39 eV higher.", "Counting from the valence-band top, the study from r²SCAN's energies, in HSE06's gap of 5.2 eV, has (+5/+3) at 1.31 eV; (+3/+1) at 2.91 eV; (+1/−1) at 4.00 eV; (−1/−3) at 4.17 eV. That puts (+5/+3) 3.90 eV, (+3/+1) 2.30 eV, (+1/−1) 1.21 eV and (−1/−3) 1.03 eV below HSE06's conduction-band bottom.", "At a charge of −3, it has 6 Zr at 2.52 to 2.93 Å and 8 O at 2.52 to 3.06 Å, and one O atom has moved 1.0 Å away from it. At a charge of −1, it has 1 O at 1.88 Å. At a charge of +1, it has 4 O at 2.03 to 2.06 Å. At a charge of +3, it has 3 O at 1.72 to 1.76 Å, and one Zr atom has moved 1.7 Å away from it. At a charge of +5, it has 5 O at 1.73 to 1.77 Å.", "The defect's own relaxation in DD-RSH-CAM gained 0.26 eV at +5, 0.23 eV at +4, 0.14 eV at +3, 0.16 eV at +2, 0.08 eV at +1, 0.07 eV at 0, 0.14 eV at −1, 0.09 eV at −2 and 0.10 eV at −3.", "The following capture's numbers are only for information, and aren't settled, since one of its two states isn't counted as stable. At a charge of −3 the defect can capture a hole from the valence-band top, which frees 4.60 eV. The atoms then move, by 2.7 amu^½ Å in mass-weighted distance, and give 1.07 eV to phonons, so the emission peaks at 3.54 eV. Of that relaxation, 0.28 eV is the correction for the cell's size, mostly for the ions' polarisation beyond it. The motion and its forces are only those within the cell. By the forces that set off that motion, the phonons' mean energy is 51 meV, and so the Huang–Rhys factor is 21. That makes the band 0.55 eV wide at half its height in the cold, and 0.63 eV at 300 K. The two states' parabolas cross 2.9 eV up, which is the classical barrier to capture without light. Any error in DD-RSH-CAM's gap passes into these energies. This capture is at the level (−2/−3), 4.60 eV above the valence-band top and 1.72 eV below the conduction-band bottom. That isn't among the levels above, since the state at a charge of −2 misses being stable by 0.39 eV where it comes nearest. In that state, with one unpaired electron and 68% of the atoms' spin on one As, one O and one Zr, it has 5 O at 2.28 to 2.73 Å and 3 Zr at 2.48 to 2.69 Å, and one O atom has moved 1.0 Å away from it.", "At a charge of +5 the correction for the cell's size is 2.1 eV. It takes the charge as a point, and hasn't been tested here at so high a charge, so what rests on that state is less sure than usual."]}, "run_times": ["HSE06 single point, with a search for lower states, in our DFT code (72 atoms): 295 s on 8 vCPUs (AMD EPYC).", "HSE06 relaxation, with a search for lower states, in our DFT code, 2 runs (72 to 73 atoms): 188 to 624 s each on 8 vCPUs (AMD EPYC, Intel Xeon).", "HSE06 band edges of the host in our DFT code (12 atoms): 12 s on 16 vCPUs (AMD EPYC).", "HSE06 relaxation of the host's own cell in our DFT code (12 atoms): 41 s on 8 vCPUs (AMD EPYC).", "HSE06 band edges of the host in our DFT code (12 atoms): 31 s on 8 vCPUs (Intel Xeon).", "HSE06 relaxation, with a search for lower states, in our DFT code, 9 runs (73 atoms): 17 to 31 s each on one H200.", "DD-RSH-CAM single point, with a search for lower states, in our DFT code (72 atoms): 439 s on 8 vCPUs (AMD EPYC).", "DD-RSH-CAM relaxation, with a search for lower states, in our DFT code, 2 runs (72 to 73 atoms): 479 to 1,275 s each on 8 vCPUs (AMD EPYC, Intel Xeon).", "DD-RSH-CAM band edges of the host in our DFT code (12 atoms): 20 s on 16 vCPUs (AMD EPYC).", "DD-RSH-CAM relaxation of the host's own cell in our DFT code (12 atoms): 230 s on 8 vCPUs (Intel Xeon).", "DD-RSH-CAM band edges of the host in our DFT code (12 atoms): 51 s on 8 vCPUs (AMD EPYC).", "DD-RSH-CAM relaxation, with a search for lower states, in our DFT code, 9 runs (73 atoms): 26 to 48 s each on one H200.", "HSE06 single point, with a search for lower states, in our DFT code (73 atoms): 16 s on one H200.", "DD-RSH-CAM single point, with a search for lower states, in our DFT code (73 atoms): 29 s on one H200.", "HSE06 single point of a reference in our DFT code (2 atoms): 57 s on 8 vCPUs (AMD EPYC).", "r²SCAN single point, with a search for lower states, in our DFT code, 6 runs (72 to 73 atoms): 36 to 60 s each on 8 vCPUs (AMD EPYC, Intel Xeon).", "r²SCAN single point of a reference in our DFT code (2 atoms): 6 s on 8 vCPUs (AMD EPYC).", "G₀W₀ of the host in our DFT code (12 atoms): 22 s on 16 vCPUs (AMD EPYC).", "G₀W₀ of a doped supercell in our DFT code, 4 runs (73 atoms): 65 to 176 s each on 16 vCPUs (AMD EPYC, Intel Xeon)."]}